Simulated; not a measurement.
{"property": "core-level binding energies and their shifts (XPS)", "surface": "bare TiN(100)", "species": "What this step leaves on the surface.", "step": "Dissociative adsorption, on bare TiN(100): Si₂Cl₆ dissociates at its bond to SiCl₃", "equation": "Si₂Cl₆ → SiCl₃* + SiCl₃*", "notation": "A star marks what is bound to the surface. SiCl₃ is trichlorosilyl.", "molecules": ["Si₂Cl₆, hexachlorodisilane (HCDS)"], "structure_from": "r²SCAN+rVV10 in our DFT code relaxed it, after a search with a learned potential. In that functional the step's energy is -3.40 eV, where a negative one is downhill. That doesn't show that the step occurs, and the product may have lower forms.", "series": ["Core levels after a step on several surfaces: Si₂Cl₆ dissociates at its bond to SiCl₃, changing the surface"], "slab": "The slab was cut from the bulk crystal, with 4 atomic layers. The lowest 2 are held at the bulk's places. Here its cell has 52 Ti, 52 N, 2 Si and 6 Cl in all, on 1.16 nm², which makes 0.86 of the added species per nm².", "definition": "A binding energy is the energy that takes one electron out of that atom's core shell, with the other electrons relaxed and the nuclei held, as in the main line of an X-ray photoelectron spectrum (XPS). It counts from the Fermi level. For a shift from a gas, the clean face's work function is added. A shift is this line less the other, so that a positive one is a higher binding energy. Its initial-state part is the change in the depth of the shell's Kohn–Sham level without a hole, and its final-state part is the rest, which is negative where the hole is better screened. Satellites, multiplets and vibrations are left out.", "method": "Plane-wave PAW DFT in VASP 6.6.1, in r²SCAN, RPBE and PBEsol, all on that one structure, with a cutoff of 450 eV, real-space projectors, Gaussian smearing of 0.15 eV, a Γ-centred 3×3 mesh, and the Coulomb kernel cut off across the vacuum. The PAW files are Ti_sv, N_GW, Si_GW and Cl_GW. Each energy is the difference of two self-consistent total energies, with and without the hole (ΔSCF). The hole is spherical and has no spin, and the rest of the core is frozen. The runs have no spin. The electron goes to the Fermi level. Our own classical correction, for a charge and its mirror image with the calculated dipole, takes out the repulsion of the hole's periodic images. Charges are Bader's, from critic2, and count the hole's own. They're only a rough guide to a shift, since a hole makes its atom's basin swell, and the border between two atoms of one element moves easily. So a species' gain of Bader electrons overstates what the hole draws from the slab, most of all where its atom is bonded to the surface. A bond here is a distance within about 0.4 Å of the sum of two covalent radii.", "scale": "The calculation gives only differences, so each functional is made to match one measured line of each element, which no shift depends on: Si 2p3/2 at 107.1 eV in SiH4 gas (our estimate from the 107.3 eV that Ozaki et al., 2016 give for Si 2p, which we take for the doublet's centre); Cl 2p3/2 at 207.39 eV in HCl gas (as given by Beach, 1985); Ti 2p3/2 at 453.8 eV from the Fermi level in titanium (as given by the X-Ray Data Booklet); N 1s at 405.52 eV in NH3 gas (as given by Jana and Herbert, 2023).", "known_errors": "Our lab check was on faces of metals, clean and with atoms or small molecules. r²SCAN missed 19 measured shifts of the substrate's own top atoms by 0.07 eV on average, or 20% of their mean size (RPBE by 0.06 eV and PBEsol by 0.06 eV), and by 0.1 at most, and had the right sign in 15 of the 15 of 0.2 eV or more. It missed 34 binding energies by 0.20 eV on average, or 0.05% (RPBE by 0.26 eV and PBEsol by 0.27 eV), and by 0.7 at most. In a change of those from one species or surface to another it missed by 0.29 eV, or 23% of the changes' mean size. That met our own marks. It had no case like this one, with such a species on this sort of substrate, so these values' errors may be larger. The scale of Ti is set in a metallic crystal, and carries over to other materials less well. On such scales r²SCAN's binding energies of gases were off from measurements by -0.1 to +0.1 eV for Sn, -1.2 to -0.3 eV for Ti, -1.1 to -0.3 eV for Cr, +0.3 to +0.4 eV for Fe and +0.2 to +0.9 eV for Co (at most 0.3%), and no other element was tested. A distance between such a line and another element's has that error too, and shifts between like compounds should be surer. On the molecules by which we chose the PAW files, r²SCAN's shifts differed on average from those of all-electron PySCF, whose whole core relaxes, by 0.18 eV for Si (7%; 6 molecules; 0.11 eV in the final-state part alone), 0.09 eV for Cl (3%; 7 molecules; 0.03 eV in the final-state part alone), 0.09 eV for Ti (3%; 3 molecules; 0.10 eV in the final-state part alone) and 0.04 eV for N (1%; 8 molecules; 0.02 eV in the final-state part alone). In tests on Al, Cu or Ru, a line moved by 0.02 eV on average and 0.07 at most with the holes twice as far apart, at the same coverage (6 holes, in PBEsol); by 0.01 eV on average and 0.02 at most with a finer k-mesh (6 holes, in PBEsol); by 0.04 eV on average and 0.14 at most with a cutoff of 600 eV and exact projectors (6 holes, in r²SCAN). At the top of a tall species the holes' distance moved one by 0.11 eV. No thicker slab of a metal was tested. No shift of a surface species from a free molecule was checked against measurements, and such a one also has the error of the face's vacuum level. The lines are for this coverage, and include the field of the species in the other cells. In three PBEsol tests outside metals, a quarter of the coverage moved a line by 0.14 to 0.37 eV, or 14 to 27% of the species' change to the vacuum level. A line also depends on its structure: bonds 0.02 Å shorter moved one molecule's Hf 4f by 0.22 eV.", "substrate": {"about": "Its own lines are of a hole in a supercell of 128 atoms of the bulk crystal, at the slab's calculated lattice. The scales' crystals have lattices of their own, so even a pure metal's line can differ a little from the one that sets its scale.", "binding_energy_eV": {"Ti 2p3/2": {"r²SCAN": 454.73, "RPBE": 454.75, "PBEsol": 454.76}, "N 1s": {"r²SCAN": 397.22, "RPBE": 397.22, "PBEsol": 397.43}}, "clean_face's_work_function_eV": {"r²SCAN": 2.71, "RPBE": 2.63, "PBEsol": 2.91}, "work_function_with_the_species_in_r²SCAN_eV": 4.51}, "lines": [{"line": "Si 2p3/2", "atom": "Si1", "which_is": "Si in Cl3Si, bonded to 3 Cl, and to Ti of the surface", "atoms_like_it_with_itself": 2, "bond_lengths_ang": {"Cl": [2.07, 2.19, 2.19], "surface Ti": [2.61]}, "height_over_the_clean_face's_outermost_heavy_atom_ang": 2.4, "binding_energy_eV": {"r²SCAN": 101.96, "RPBE": 101.83, "PBEsol": 101.85}, "shifts": [{"from": "free Si2Cl6's Si bonded to 3 Cl and Si", "eV": {"r²SCAN": -4.51, "RPBE": -4.5, "PBEsol": -4.29}, "initial-state_part_in_r²SCAN_eV": -2.39, "final-state_part_in_r²SCAN_eV": -2.12}], "in_r²SCAN": {"bader_charge_without_and_with_the_hole_e": [1.59, 1.07], "species'_gain_of_bader_electrons_with_the_hole": 0.8, "correction_for_the_hole's_images_already_included_eV": -0.02}}, {"line": "Cl 2p3/2", "atom": "Cl2", "which_is": "Cl in Cl3Si, bonded to Si, and to Ti of the surface", "atoms_like_it_with_itself": 4, "bond_lengths_ang": {"Si": [2.19], "surface Ti": [2.7]}, "height_over_the_clean_face's_outermost_heavy_atom_ang": 2.6, "binding_energy_eV": {"r²SCAN": 199.93, "RPBE": 199.8, "PBEsol": 199.78}, "shifts": [{"from": "free Si2Cl6's Cl bonded to Si", "eV": {"r²SCAN": -3.82, "RPBE": -3.9, "PBEsol": -3.74}, "initial-state_part_in_r²SCAN_eV": -1.68, "final-state_part_in_r²SCAN_eV": -2.14}], "in_r²SCAN": {"bader_charge_without_and_with_the_hole_e": [-0.75, -0.07], "species'_gain_of_bader_electrons_with_the_hole": 0.51, "correction_for_the_hole's_images_already_included_eV": -0.04}}, {"line": "Cl 2p3/2", "atom": "Cl3", "which_is": "Cl in Cl3Si, bonded to Si", "atoms_like_it_with_itself": 2, "bond_lengths_ang": {"Si": [2.07]}, "height_over_the_clean_face's_outermost_heavy_atom_ang": 4.3, "doubt": "The hole draws much of an electron from the slab, although it lies over 4 Å above the surface. That state may be weak in a spectrum, whose main line would then lie higher.", "binding_energy_eV": {"r²SCAN": 199.92, "RPBE": 199.82, "PBEsol": 199.77}, "shifts": [{"from": "free Si2Cl6's Cl bonded to Si", "eV": {"r²SCAN": -3.83, "RPBE": -3.89, "PBEsol": -3.75}, "initial-state_part_in_r²SCAN_eV": -2.1, "final-state_part_in_r²SCAN_eV": -1.73}], "in_r²SCAN": {"bader_charge_without_and_with_the_hole_e": [-0.75, -0.05], "species'_gain_of_bader_electrons_with_the_hole": 0.57, "correction_for_the_hole's_images_already_included_eV": -0.13}}, {"line": "Ti 2p3/2", "atom": "Ti4", "which_is": "surface Ti bonded to 5 N, and to Cl of the species", "atoms_like_it_with_itself": 4, "bond_lengths_ang": {"N": [2.06, 2.11, 2.12, 2.12, 2.13], "species Cl": [2.7]}, "height_over_the_clean_face's_outermost_heavy_atom_ang": -0.1, "binding_energy_eV": {"r²SCAN": 454.94, "RPBE": 454.93, "PBEsol": 454.93}, "shifts": [{"from": "the substrate's own line", "eV": {"r²SCAN": 0.21, "RPBE": 0.18, "PBEsol": 0.17}, "initial-state_part_in_r²SCAN_eV": 0.32, "final-state_part_in_r²SCAN_eV": -0.11}], "in_r²SCAN": {"bader_charge_without_and_with_the_hole_e": [1.86, 1.48], "correction_for_the_hole's_images_already_included_eV": 0.0}}, {"line": "Ti 2p3/2", "atom": "Ti5", "which_is": "surface Ti bonded to 5 N, and to Si of the species", "atoms_like_it_with_itself": 2, "bond_lengths_ang": {"N": [2.09, 2.09, 2.12, 2.13, 2.16], "species Si": [2.61]}, "height_over_the_clean_face's_outermost_heavy_atom_ang": -0.1, "binding_energy_eV": {"r²SCAN": 454.77, "RPBE": 454.75, "PBEsol": 454.73}, "shifts": [{"from": "the substrate's own line", "eV": {"r²SCAN": 0.04, "RPBE": -0.01, "PBEsol": -0.03}, "initial-state_part_in_r²SCAN_eV": 0.01, "final-state_part_in_r²SCAN_eV": 0.03}], "in_r²SCAN": {"bader_charge_without_and_with_the_hole_e": [1.79, 1.41], "correction_for_the_hole's_images_already_included_eV": 0.0}}], "agreement_of_the_functionals": {"shifts_whose_sign_they_agree_on": 4, "shifts_whose_sign_they_disagree_on": 0, "other_shifts_within_0.1_eV_of_zero_in_one_or_more": 1, "their_mean_span": "0.12 eV, or 5% of the shifts' mean size"}, "clean_face's_top_atoms'_binding_energies_in_r²SCAN_eV": ["Ti bonded to 5 N, 0.2 Å deep: 454.80", "Ti bonded to 6 N, 2.2 Å deep: 454.55"], "structure": {"about": "In Å, with z along the outward normal. The atoms with lines are numbered, and the rest of the species and the slab's nearest atoms follow.", "cell_ang": [[10.77, 0.0, 0.0], [0.0, 10.77, 0.0], [0.0, 0.0, 21.0]], "atoms": ["Si1 0.00 0.00 0.00", "Cl2 1.41 1.66 0.18", "Cl3 5.12 6.85 1.87", "Ti4 3.47 4.23 -2.49", "Ti5 0.16 -0.77 -2.48", "Si 5.29 5.98 0.00", "Cl 0.15 -0.87 1.87", "Cl -1.93 1.02 0.17", "Cl 7.22 4.96 0.17", "Cl 3.88 4.32 0.18", "N 3.48 4.23 -4.55", "N 0.16 -0.74 -4.58", "N 0.58 -2.82 -2.43", "N 1.40 3.83 -2.43", "N 5.55 4.63 -2.50", "N -1.92 -1.17 -2.45", "N 3.89 2.15 -2.43", "N 3.05 6.31 -2.45", "N 2.25 -0.33 -2.45", "N -0.26 1.35 -2.50", "Ti 5.13 6.75 -2.48", "Ti 7.62 5.05 -2.49", "Ti -2.33 0.93 -2.49", "Ti 1.82 1.75 -2.49", "Ti 0.57 -2.80 -4.58", "Ti 1.42 3.80 -4.57", "Ti 3.88 2.17 -4.57", "Ti -1.90 -1.14 -4.57", "Ti 3.08 6.29 -4.57", "Ti 2.21 -0.31 -4.57", "Ti 5.54 4.67 -4.56", "Ti -0.25 1.31 -4.56", "Ti 2.65 -2.40 -2.56", "Ti -1.50 -3.24 -2.56"]}, "run_times": ["the ground state of a slab in VASP, in PBEsol and then RPBE and then r²SCAN (112 atoms): 1,701 s on 16 vCPUs (AMD EPYC).", "a core hole of a slab in VASP, in PBEsol and then RPBE and then r²SCAN, 5 runs (112 atoms): 1,943 to 3,663 s each on 16 vCPUs (AMD EPYC, Intel Xeon)."]}